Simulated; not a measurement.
{"formula": "Tl2NpI2Cl4", "space_group": "C2/m", "property": "relaxed structure and formation energy", "method": {"name": "r²SCAN+rVV10", "program": "dft", "known_error": "On compounds of Pa to Cm in our tests, with or without rVV10, it missed over 50 measured formation enthalpies by 0.07 to 0.08 eV per atom and 147 volumes by 2.2% on average."}, "notes": ["A learned potential took the relaxation's first steps, and DFT finished it. No distortion of lower symmetry was looked for, except any that an order of spins or orbitals brings, so the crystal may be unstable against one.", "The values with spin–orbit coupling rest on a further run, with no atom moved and the spins started along c. All the others leave it out. With Pa to Cm we haven't tested the coupling's effect on the formation energy against measurement, and it can differ much between functionals and between programs.", "The hull is built from a list of measured and predicted phases of these elements, in the same method. Most of those were relaxed by a learned potential and then loosely by DFT, which in a few left the potential's cell as it was.", "In our tests the cohesive energies of Th to Cm missed by up to 1 eV per atom.", "Without spin–orbit coupling, which lowers free atoms of Tl, Pb, Bi and Po, the cohesive energy is too high.", "Our list of phases has no other structure of this formula, so none was compared.", "A partly filled 5f shell has several states in r²SCAN, and a calculation can end in one that is up to 0.1 eV per atom above the lowest, with another gap and another ranking of the magnetic orders. An order of the 5f electrons can distort a crystal far more here than it really does: in our tests it strained a cubic one by 3.5%.", "The moments on neptunium are the spins alone, without the orbital moment, which opposes the spin and is usually as large or larger. The real moments on neptunium, and their order, may be quite different, or they may vanish.", "Neptunium has no stable isotope, so this crystal is radioactive.", "r²SCAN+rVV10 can choose the wrong magnetic order, or give one to a crystal that really has none."], "caution": "Some of these results are doubtful; see the notes after them.", "values": {"formation_energy_eV_per_atom": -1.509, "energy_above_hull_meV_per_atom": 63, "cohesive_energy_eV_per_atom": 3.48, "band_gap_eV": 1.35, "gap_is_direct": true, "least_direct_gap_eV": 1.35, "density_g_per_cm3": 5.73, "volume_Å3_per_atom": 33.51, "magnetic_order": "ferromagnetic", "kind_of_order_is_decided_in_this_method": false, "net_moment_μB_per_formula_unit": 3.0, "formation_energy_with_spin_orbit_eV_per_atom": -1.482, "band_gap_with_spin_orbit_eV": 1.37, "dimensions_of_bonding": 3, "is_polar": false, "nearest_neighbours_Å": {"Np–Cl": 2.59, "Np–I": 3.02, "Tl–Cl": 3.32}, "neighbours": {"Tl": "4 Cl (2 at 3.32 and 2 at 3.33 Å) and 1 I at 3.55 Å [3 more I at 3.75 to 3.78 Å]", "Np": "4 Cl at 2.59 Å and 2 I at 3.02 Å [NpCl₄I₂ octahedron, angles 87 to 93°]", "I": "1 Np at 3.02 Å and 1 Tl at 3.55 Å", "Cl": "1 Np at 2.59 Å and 2 Tl at 3.32 and 3.33 Å"}, "lowest_mixture_of_other_formulas": [{"formula": "Tl2NpCl6", "space_group": "P2_1/c", "share_of_atoms": 0.333, "formation_energy_eV_per_atom": -1.813, "structure_is_from": "Alexandria"}, {"formula": "NpCl3", "space_group": "P6_3/m", "share_of_atoms": 0.296, "formation_energy_eV_per_atom": -2.533, "structure_is_from": "the Materials Project"}, {"formula": "TlI", "space_group": "Cmcm", "share_of_atoms": 0.222, "formation_energy_eV_per_atom": -0.724, "structure_is_from": "the Materials Project"}, {"formula": "TlI3", "space_group": "Pnma", "share_of_atoms": 0.148, "formation_energy_eV_per_atom": -0.383, "structure_is_from": "the Materials Project"}], "energy_above_that_mixture_meV_per_atom": 63}, "structure": {"cell": {"a": 13.345, "b": 7.186, "c": 7.317, "beta": 120.74}, "sites": [["Tl", "4i", 0.2433, 0, 0.6789], ["Np", "2a", 0, 0, 0], ["I", "4i", 0.2599, 0, 0.1786], ["Cl", "8j", 0.0374, 0.2492, 0.284]], "relaxed_in": "r²SCAN+rVV10", "before_relaxation": {"source": "a calculated one from the Alexandria database", "space_group": "I4/mmm", "cell": {"a": 7.412, "c": 11.971}, "sites": [["Tl", "4d", 0, 0.5, 0.25], ["Np", "2a", 0, 0, 0], ["I", "4e", 0, 0, 0.2562], ["Cl", "8h", 0.2452, 0.2452, 0]]}}, "notes_on_the_results": {"notes": ["The crystal's relaxation began in space group I4/mmm with 9 atoms in the primitive cell, and didn't keep that symmetry.", "Through its 1 I and 4 Cl, Tl shares edges with 2 Tl and 1 Np, and corners with 3 Np. Through its 2 I and 4 Cl, Np shares edges with 2 Tl, and corners with 6 Tl.", "The formation energy is relative to hcp Tl, α-Np, solid I₂ and Cl₂ molecules.", "The magnetic order is undecided, since the lowest states are too close to rank with confidence.", "The gap depends on the order: in r²SCAN+rVV10 and on the same k-points, another state, with opposed spins and no net moment, has a gap that is 0.08 eV wider.", "The band gap is direct, at the zone-boundary point k = (1, 0, −0.5). Both edges of the gap belong to the majority spin. r²SCAN puts the filled 5f levels of neptunium too high and the empty ones too low, so the real gap may be much wider than r²SCAN's, as it was by 1.5 to 2 eV in our tests of three dioxides. Here k is in the reciprocal axes of the conventional cell."]}, "run_times": {"relaxation_and_ground_state": ["The learned potential PET-OMat, first guess at the structure, which DFT may not use (9 atoms): 8 s on 4 vCPUs (AMD EPYC).", "r²SCAN+rVV10 single point, 6 runs: from 22 s (9 atoms, 75 k-points, light settings) to 2.2 min (9 atoms, 128 k-points, spin-polarised) on 4 vCPUs (Intel Xeon), summing to 7.4 min.", "r²SCAN+rVV10 single point, 5 runs (spin-polarised): from 31 s (18 atoms, 32 k-points, light settings) to 2.3 min (36 atoms, 16 k-points, light settings) on 16 vCPUs (Intel Xeon), summing to 5.7 min.", "r²SCAN+rVV10 relaxation, 4 runs (spin-polarised): from 44 s (9 atoms, 128 k-points, 2 steps) to 9.7 min (18 atoms, 64 k-points, 27 steps) on 16 vCPUs, summing to 18 min.", "r²SCAN+rVV10 single point with band energies, 3 runs (9 atoms, 135 k-points, spin-polarised): from 38 s (bands at 11 k-points) to 1.9 min (bands at 30 k-points) on 16 vCPUs, summing to 4.0 min.", "r²SCAN+rVV10 single point with band energies (9 atoms, 3×3×3 k-mesh, bands at 15 k-points, spin-polarised): 2.8 min on 4 vCPUs (Intel Xeon).", "r²SCAN+rVV10+SOC single point with band energies (9 atoms, 3×3×3 k-mesh, bands at 15 k-points): 58 s on 16 vCPUs (Intel Xeon).", "Together these used 8.5 vCPU-hours."]}}